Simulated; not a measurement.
{"formula": "CuMg2GaS4", "space_group": "I-42m", "property": "Seebeck coefficient against doping and temperature", "of": {"carriers": "electrons"}, "method": {"name": "Boltzmann equation at a constant relaxation time, on HSE06's bands with spin–orbit coupling, as our own script fitted them to its levels and r²SCAN's", "program": "The DFT code and BoltzTraP2 26.3.1"}, "notes": ["BoltzTraP2 interpolated the bands from 138 k-points that symmetry leaves distinct, and misses further points near the edges by about 2 meV.", "Each mass is that of one parabolic band with as many electrons and the same conductivity or Seebeck coefficient.", "The values without an axis are for grains of all orientations side by side.", "While one sign of carrier conducts, the coefficient depends on how the relaxation time changes with energy, and not on its length. The second set of values has scattering in proportion to the density of states, which in doped crystals missed measurements by more, nearly always falling short, and sometimes had the wrong sign.", "Doping only moves the Fermi level in the static crystal's bands, which is crude at 10²¹ per cm³. Phonon drag and polarons are left out, and whether the crystal can be so doped or so heated isn't calculated.", "The remaining notes are on the crystal's structure and ground state.", "r²SCAN puts Cu's and Ag's filled d levels too high, so such a compound's gap is typically 0.6 to 1.1 eV too narrow, and can close."], "caution": "Some of these results are doubtful; see the notes after them.", "values": {"net_doping_per_cm3": [1e+18, 1e+19, 1e+20, 1e+21], "seebeck_coefficient_microvolt_per_K": {"300 K": [-313, -136, -36, null], "600 K": [-404, -214, -73, null], "900 K": [-461, -268, -113, null]}, "seebeck_coefficient_with_scattering_by_density_of_states_microvolt_per_K": {"300 K": [-262, -96, -14, null], "600 K": [-350, -163, -31, null], "900 K": [-400, -208, -49, null]}, "seebeck_coefficient_by_axis_microvolt_per_K": {"a": {"300 K": [-313, -135, -36, null], "600 K": [-404, -214, -73, null], "900 K": [-462, -268, -114, null]}, "c": {"300 K": [-313, -136, -37, null], "600 K": [-404, -214, -73, null], "900 K": [-461, -268, -109, null]}}, "conductivity_over_relaxation_time_1e18_per_ohm_m_s": {"300 K": [0.11, 1.1, 8.9, null], "600 K": [0.1, 1.0, 8.6, null], "900 K": [0.097, 0.95, 8.2, null]}, "conductivity_over_relaxation_time_by_axis_1e18_per_ohm_m_s": {"a": {"300 K": [0.11, 1.1, 9.0, null], "600 K": [0.11, 1.0, 8.8, null], "900 K": [0.099, 0.97, 8.3, null]}, "c": {"300 K": [0.11, 1.0, 8.6, null], "600 K": [0.1, 0.98, 8.3, null], "900 K": [0.093, 0.92, 7.9, null]}}, "fermi_level_above_the_conduction_band_bottom_eV": {"300 K": [-0.03, 0.06, 0.28, null], "600 K": [-0.11, 0.02, 0.27, null], "900 K": [-0.22, -0.03, 0.25, null]}, "conductivity_mass_in_electron_masses": {"300 K": [0.25, 0.26, 0.32, null], "600 K": [0.27, 0.28, 0.33, null], "900 K": [0.29, 0.3, 0.34, null]}, "seebeck_mass_in_electron_masses": {"300 K": [0.24, 0.25, 0.26, null], "600 K": [0.25, 0.25, 0.27, null], "900 K": [0.26, 0.26, 0.3, null]}, "highest_power_factor_over_relaxation_time_1e10_W_per_m_K2_s": {"300 K": 2.0, "600 K": 6.1, "900 K": 16}, "doping_at_that_power_factor_per_cm3": {"300 K": 1e+19, "600 K": 3e+20, "900 K": 4e+20}, "seebeck_coefficient_at_that_power_factor_microvolt_per_K": {"300 K": -133, "600 K": -55, "900 K": -86}, "with_a_coefficient_of_at_least_100_microvolt_per_K": {"highest_power_factor_over_relaxation_time_1e10_W_per_m_K2_s": {"600 K": 5.4, "900 K": 11}, "doping_at_that_power_factor_per_cm3": {"600 K": 3e+19, "900 K": 1e+20}, "seebeck_coefficient_at_that_power_factor_microvolt_per_K": {"600 K": -137, "900 K": -101}}, "gap_of_these_bands_eV": 2.95}, "structure": {"cell": {"a": 5.494, "c": 10.919}, "sites": [["Cu", "2a", 0, 0, 0], ["Mg", "4d", 0, 0.5, 0.25], ["Ga", "2b", 0, 0, 0.5], ["S", "8i", 0.2464, 0.2464, 0.384]], "relaxed_in": "r²SCAN", "starting_structure": "a calculated one, made by putting other elements into a structure from the Materials Project or the Crystallography Open Database and relaxing it with the learned potential PET-OMat"}, "ground_state": {"method": "r²SCAN", "program": "dft", "energy_above_hull_meV_per_atom": 38, "magnetic_order": "none"}, "notes_on_the_results": {"notes": ["The bands are r²SCAN's, corrected by a fit to HSE06's own levels at 50 k-points. Near the edges the fit misses a point that is left out of it by about 6 meV, on average.", "The bands have a gap of 2.95 eV, against a gap of 2.04 eV in r²SCAN with spin–orbit coupling.", "Within 0.3 eV of their bottom, the conduction bands have minima at Γ (one valley).", "A null Seebeck coefficient at one doping is where the Fermi level would lie over 0.5 eV beyond the gap, which wasn't calculated.", "The highest power factor is sought among the dopings of 10¹⁷ to 10²¹ per cm³ that give the coefficient the carriers' own sign, and leave the Fermi level within 0.5 eV of the gap. At 600 and 900 K it is still rising at one of those limits. At 600 and 900 K its coefficient is under 100 μV/K in size, so the carriers' own conduction of heat would leave a poor thermoelectric."], "on_the_method": {"known_error": "In our only tests with gaps over 1 eV in r²SCAN, on three oxides and TiCoSb, whose gaps reach 2.2 eV, it fell short of all 14 measured coefficients, typically by a third."}}, "run_times": {"this_property": ["r²SCAN+SOC single point with band energies, 4 runs (8 atoms, 75 k-points): from 11 s (bands at 18 k-points) to 20 s (bands at 73 k-points) on 16 vCPUs (AMD EPYC), summing to 65 s.", "r²SCAN+SOC single point with band energies, 2 runs (8 atoms, 75 k-points): 20 s (bands at 8 k-points) and 22 s (bands at 17 k-points) on 4 vCPUs (AMD EPYC).", "Gaussian-process model of a hybrid's correction to the bands, 3 runs: 2 to 3 s each on 4 vCPUs (AMD EPYC), summing to 7 s.", "HSE06+SOC single point with band energies, 2 runs (8 atoms, 32 k-points, light settings): 2.1 min (bands at 19 k-points) and 3.6 min (bands at 23 k-points) on 16 vCPUs (AMD EPYC).", "BoltzTraP2, band interpolation and Boltzmann transport (8 atoms, 16 bands, 138 irreducible k-points): 10 s on 4 vCPUs (AMD EPYC).", "BoltzTraP2, band interpolation and search for valleys (8 atoms, 16 bands, 138 irreducible k-points): 4 s on 4 vCPUs (AMD EPYC).", "Together these used 1.9 vCPU-hours."]}}